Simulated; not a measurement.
{"material": "amorphous SiO₂/largely crystalline HfO₂ with an oxide layer of 75% Ba and 25% Ca", "family": "dipole layers between amorphous silica and largely crystalline hafnia", "design": {"dopant": "Ca", "codopant": "Ba", "share": 75}, "added_cations_1e14_per_cm2": {"Ba": 5.44, "Ca": 1.81}, "method": "Learned potentials made this structure. NEP89 quenched the two films, and PET-MAD relaxed them, and then, with every mass set to 25 u, melted the middle of the stack at 5000 K, held it at 3200 K for 4.5 ps, cooled it to 1400 K in 9 ps and then to 100 K, and relaxed it. r²SCAN at 500 eV (PAW, Γ point, dipole correction) then relaxed it for up to 12 steps, towards 0.12 eV/Å. Atoms tagged 0 stayed where the potentials put them, and those tagged 2 moved as one body. The undoped stacks' and crystalline oxides' values were calculated beforehand in the DFT code, with the same PAW files. A threshold shift is the vacuum step of a blank, which is the same stack with a layer of HfO₂, less this stack's.", "check_against_measurements": "This method missed its check: for six elements, differences between mean shifts were 0.32 V off, where 0.25 was allowed and predicting no change gives 0.44. That supports a large change's direction, and not its size. The other quantities are unchecked. No measured shift was compared for Ba. No measured shift was compared for Ca.", "limits": "There is no silicon channel, gate metal or fixed charge, and the layer was put at the interface by hand. The potentials have no explicit long-range electrostatics. PET-MAD's energies favour large dipoles more than r²SCAN's do, so it probably exaggerates differences between layers. The slab's free faces can set its gap. The melt's height is fixed by an assumed volume for each oxide, which the added thickness mostly repeats.", "note": "This is one small glass. Its step scatters from glass to glass by 0.6 to 1.2 V, depending on the layer, so only the mean of many is a prediction. A state's shares are as the DFT code divides it among the atoms, and another division would give other shares.", "zero_of_the_shifts": "The blank only adds HfO₂ to HfO₂, which should shift nothing, yet its vacuum step lies 0.26 ± 0.05 V from that of the stack with no layer, for an unknown cause. So the zero of these shifts is unsure by about that much, and those from the blank were mostly more negative than the measured ones.", "threshold_shift_of_all_cells_V": {"mean": -1.33, "standard_error": 0.085, "cells": 128, "mean_from_the_stack_with_no_layer": -1.065}, "r2SCAN": {"vacuum_step_hafnia_less_silica_eV": 0.463, "slab_gap_eV": 3.593, "highest_filled_state_shares": {"Si": 0.0, "O": 0.94, "Hf": 0.05, "Ca": 0.0, "Ba": 0.0}, "lowest_empty_state_shares": {"Si": 0.21, "O": 0.69, "Hf": 0.02, "Ca": 0.03, "Ba": 0.04}, "threshold_shift_V": -2.068, "largest_force_left_eV_per_angstrom": 0.52, "dopants": {"Ba": {"effective_coordination_number": 5.96, "oxygen_bond_angstrom": 2.733, "share_of_its_oxygens_on_Si": 0.55, "share_of_its_oxygens_on_Hf": 0.58}, "Ca": {"effective_coordination_number": 4.11, "oxygen_bond_angstrom": 2.288, "share_of_its_oxygens_on_Si": 1.0, "share_of_its_oxygens_on_Hf": 0.11}}, "Si_O_Si_bridges": 42, "oxygens_on_one_Si": 13, "O_O_bonds": 0}, "structure_from_the_learned_potentials": {"cell_angstrom": [10.5, 10.5, 30.0], "elements": "Si Si O O Si O O Si O Si Si Si O O O O Si Si O O O O Si O O O O O Si O Si O O O O O Si O Si O Si O O O O O O O O O Si O Si Si Si Si O Si O O O O O Si Si O O O O O O Si O Hf O Hf O O O O O O O O O Hf O Hf Hf O O O O O O Hf Hf O Hf Hf O O O O O O Hf Hf O Hf Hf Hf O O Hf O Hf O O Hf O Hf O O Hf Hf O Hf O O O O O O Hf O O O O Hf O Hf O O Ca O Ca Ba O O O O Ba Ba O Ba Ba O Ba O", "tags": "0110000100011010001011010101101001010110101110000001011100011110110101012221211111212112122112121111211222211121222122222222121122211122112211111111111111111111", "positions_angstrom": [[4.136, 7.156, 6.622], [9.924, 9.331, 14.061], [6.304, 4.04, 10.609], [8.192, 3.64, 8.94], [0.783, 10.255, 6.274], [3.46, 0.611, 9.306], [5.888, 6.121, 8.84], [7.102, 8.965, 13.069], [10.328, 5.417, 8.218], [1.398, 2.364, 6.767], [1.23, 7.497, 6.193], [3.595, 5.05, 16.391], [10.163, 9.219, 12.384], [1.045, 3.868, 6.343], [3.866, 3.041, 10.974], [9.166, 0.664, 9.139], [3.33, 0.616, 7.698], [4.938, 7.411, 9.237], [5.78, 8.234, 13.517], [4.761, 0.127, 7.159], [7.648, 2.128, 11.56], [7.647, 5.495, 13.8], [5.347, 4.935, 7.818], [3.386, 0.595, 11.9], [4.253, 4.158, 8.727], [8.305, 9.005, 14.172], [7.31, 9.97, 7.374], [1.525, 6.508, 10.06], [9.395, 7.999, 11.557], [4.71, 5.647, 6.502], [7.948, 3.515, 10.587], [0.608, 2.029, 8.148], [0.932, 1.259, 5.638], [1.096, 0.8, 10.421], [3.703, 7.352, 8.18], [2.782, 3.682, 16.723], [5.804, 9.42, 7.443], [5.759, 1.823, 9.405], [8.945, 5.298, 12.959], [8.168, 1.87, 6.993], [10.456, 1.607, 9.582], [9.794, 10.191, 6.87], [0.476, 8.344, 14.819], [10.252, 0.136, 14.971], [4.214, 7.232, 10.666], [0.265, 6.257, 5.749], [1.03, 7.616, 7.822], [5.348, 8.243, 6.375], [2.071, 10.156, 7.292], [5.714, 8.797, 8.946], [7.937, 3.423, 7.366], [8.671, 4.685, 11.454], [8.584, 0.428, 7.617], [2.556, 0.113, 10.561], [5.089, 3.191, 9.869], [2.577, 7.423, 10.992], [6.418, 3.913, 7.19], [10.377, 4.962, 6.656], [2.784, 7.264, 5.765], [9.726, 6.717, 12.481], [2.4, 6.941, 12.488], [9.904, 2.75, 10.512], [6.734, 0.024, 12.607], [0.256, 6.779, 8.987], [3.817, 2.161, 12.376], [7.8, 8.43, 11.617], [2.973, 2.084, 7.069], [9.729, 7.647, 9.958], [0.846, 8.879, 5.422], [7.655, 1.908, 14.345], [8.918, 4.305, 6.411], [6.91, 1.653, 12.997], [3.51, 0.311, 24.514], [10.13, 7.308, 23.05], [5.996, 2.059, 22.75], [9.296, 4.35, 19.106], [5.994, 5.558, 22.757], [0.041, 5.784, 18.54], [0.9, 9.498, 18.966], [7.202, 0.551, 19.71], [8.254, 6.01, 19.713], [3.32, 0.506, 18.741], [0.745, 9.057, 22.758], [2.163, 0.475, 20.938], [0.742, 5.559, 22.763], [0.658, 9.556, 16.718], [8.14, 3.871, 17.351], [2.217, 2.059, 24.142], [3.65, 8.074, 18.136], [8.758, 3.807, 24.519], [8.719, 2.064, 22.554], [5.662, 5.47, 18.868], [10.061, 0.5, 20.874], [3.472, 2.066, 22.558], [8.028, 8.598, 19.752], [10.13, 3.809, 23.047], [3.905, 1.825, 20.324], [2.523, 8.81, 16.664], [3.3, 1.726, 17.179], [8.505, 1.769, 20.455], [5.995, 9.058, 22.755], [5.036, 2.378, 18.274], [1.211, 1.026, 17.171], [3.47, 9.057, 22.561], [3.508, 3.808, 24.516], [8.716, 5.558, 22.562], [2.216, 5.557, 24.147], [1.713, 9.054, 20.808], [4.319, 0.682, 15.904], [6.28, 9.164, 20.316], [2.216, 9.057, 24.145], [9.581, 7.577, 19.167], [8.758, 0.311, 24.509], [8.757, 7.308, 24.52], [7.465, 9.057, 24.143], [5.666, 7.275, 20.971], [10.133, 0.309, 23.042], [6.317, 3.807, 24.568], [3.467, 5.558, 22.56], [7.467, 2.059, 24.139], [3.507, 7.308, 24.515], [4.883, 0.309, 23.044], [6.32, 0.31, 24.568], [1.067, 3.807, 24.574], [0.979, 1.127, 19.347], [7.465, 5.557, 24.145], [10.046, 3.768, 20.88], [6.512, 5.406, 20.595], [1.07, 0.31, 24.568], [1.067, 7.31, 24.578], [6.317, 7.309, 24.571], [2.7, 2.802, 13.263], [4.966, 0.216, 20.981], [0.21, 7.575, 20.867], [4.879, 3.808, 23.043], [8.719, 9.055, 22.56], [7.426, 3.559, 19.936], [9.622, 8.546, 17.36], [0.745, 2.06, 22.755], [4.88, 7.306, 23.044], [2.247, 2.713, 19.482], [6.214, 3.956, 17.821], [2.966, 7.819, 19.93], [9.71, 2.16, 18.824], [6.926, 0.243, 10.294], [5.19, 4.617, 16.227], [1.166, 6.323, 14.3], [9.805, 2.713, 15.583], [5.34, 2.166, 12.96], [3.162, 5.781, 15.018], [3.427, 6.183, 17.593], [2.343, 9.016, 10.69], [3.566, 9.421, 14.245], [5.24, 5.5, 13.39], [10.221, 4.578, 13.685], [1.274, 4.113, 11.58], [6.704, 0.23, 17.139], [4.837, 3.75, 20.94], [2.186, 5.212, 20.179], [5.429, 8.877, 18.476]]}, "structure_after_r2SCAN": {"cell_angstrom": [10.5, 10.5, 30.0], "elements": "Si Si O O Si O O Si O Si Si Si O O O O Si Si O O O O Si O O O O O Si O Si O O O O O Si O Si O Si O O O O O O O O O Si O Si Si Si Si O Si O O O O O Si Si O O O O O O Si O Hf O Hf O O O O O O O O O Hf O Hf Hf O O O O O O Hf Hf O Hf Hf O O O O O O Hf Hf O Hf Hf Hf O O Hf O Hf O O Hf O Hf O O Hf Hf O Hf O O O O O O Hf O O O O Hf O Hf O O Ca O Ca Ba O O O O Ba Ba O Ba Ba O Ba O", "tags": "0110000100011010001011010101101001010110101110000001011100011110110101012221211111212112122112121111211222211121222122222222121122211122112211111111111111111111", "positions_angstrom": [[4.136, 7.156, 6.622], [9.864, 9.454, 13.677], [6.294, 4.004, 10.586], [8.192, 3.64, 8.94], [0.783, 10.255, 6.274], [3.46, 0.611, 9.306], [5.888, 6.121, 8.84], [7.001, 8.923, 12.853], [10.328, 5.417, 8.218], [1.398, 2.364, 6.767], [1.23, 7.497, 6.193], [3.248, 4.856, 15.836], [10.014, 9.344, 12.002], [1.045, 3.868, 6.343], [3.814, 3.014, 10.93], [9.166, 0.664, 9.139], [3.33, 0.616, 7.698], [4.938, 7.411, 9.237], [5.748, 8.116, 13.336], [4.761, 0.127, 7.159], [7.619, 2.082, 11.545], [7.519, 5.662, 13.69], [5.347, 4.935, 7.818], [3.347, 0.567, 11.859], [4.253, 4.158, 8.727], [8.268, 9.013, 13.879], [7.31, 9.97, 7.374], [1.503, 6.502, 10.026], [9.254, 8.049, 11.337], [4.71, 5.647, 6.502], [7.97, 3.471, 10.593], [0.608, 2.029, 8.148], [0.932, 1.259, 5.638], [1.074, 0.805, 10.399], [3.703, 7.352, 8.18], [2.312, 3.552, 16.027], [5.804, 9.42, 7.443], [5.736, 1.818, 9.36], [8.835, 5.434, 12.89], [8.168, 1.87, 6.993], [10.443, 1.634, 9.593], [9.794, 10.191, 6.87], [0.525, 8.523, 14.338], [10.15, 0.27, 14.52], [4.168, 7.216, 10.644], [0.265, 6.257, 5.749], [1.03, 7.616, 7.822], [5.348, 8.243, 6.375], [2.071, 10.156, 7.292], [5.714, 8.797, 8.946], [7.937, 3.423, 7.366], [8.616, 4.682, 11.449], [8.584, 0.428, 7.617], [2.521, 0.114, 10.526], [5.066, 3.17, 9.863], [2.52, 7.446, 10.953], [6.418, 3.913, 7.19], [10.377, 4.962, 6.656], [2.784, 7.264, 5.765], [9.577, 6.821, 12.31], [2.239, 7.027, 12.43], [9.862, 2.763, 10.524], [6.551, -0.016, 12.47], [0.256, 6.779, 8.987], [3.753, 2.126, 12.333], [7.652, 8.471, 11.352], [2.973, 2.084, 7.069], [9.646, 7.661, 9.783], [0.846, 8.879, 5.422], [7.49, 1.723, 14.332], [8.918, 4.305, 6.411], [6.797, 1.588, 12.941], [3.224, 0.548, 23.826], [9.844, 7.546, 22.363], [5.71, 2.296, 22.063], [8.981, 4.644, 18.392], [5.708, 5.796, 22.07], [-0.259, 6.043, 17.728], [0.633, 9.603, 18.409], [6.984, 0.827, 19.018], [8.01, 6.291, 19.092], [2.95, 0.829, 18.215], [0.459, 9.294, 22.07], [1.821, 0.574, 20.382], [0.457, 5.797, 22.076], [0.678, 9.614, 16.293], [7.838, 4.167, 16.706], [1.931, 2.297, 23.455], [3.716, 7.674, 17.649], [8.473, 4.045, 23.831], [8.434, 2.302, 21.867], [5.425, 5.883, 18.089], [9.753, 0.779, 20.179], [3.186, 2.303, 21.871], [7.756, 8.888, 18.85], [9.844, 4.046, 22.36], [3.697, 2.144, 19.653], [2.428, 8.558, 16.38], [3.18, 1.755, 16.53], [8.27, 2.06, 19.755], [5.709, 9.295, 22.068], [4.626, 2.66, 17.767], [1.046, 1.082, 16.61], [3.185, 9.294, 21.874], [3.222, 4.046, 23.829], [8.431, 5.795, 21.874], [1.93, 5.795, 23.46], [1.544, 9.169, 20.193], [4.105, 0.582, 15.337], [6.044, 9.474, 19.639], [1.93, 9.294, 23.458], [9.359, 7.82, 18.526], [8.473, 0.549, 23.821], [8.471, 7.546, 23.833], [7.179, 9.294, 23.456], [5.404, 7.552, 20.278], [9.847, 0.546, 22.354], [6.032, 4.045, 23.881], [3.182, 5.795, 21.873], [7.181, 2.297, 23.451], [3.221, 7.545, 23.828], [4.597, 0.547, 22.356], [6.034, 0.548, 23.881], [0.782, 4.044, 23.887], [0.781, 1.336, 18.796], [7.179, 5.795, 23.458], [9.698, 4.026, 20.173], [6.198, 5.7, 19.921], [0.784, 0.547, 23.881], [0.781, 7.548, 23.89], [6.031, 7.546, 23.883], [2.624, 2.745, 13.195], [4.699, 0.464, 20.29], [-0.034, 7.734, 20.223], [4.593, 4.046, 22.356], [8.433, 9.292, 21.873], [7.095, 3.857, 19.201], [9.492, 8.666, 16.65], [0.459, 2.298, 22.068], [4.594, 7.544, 22.357], [1.893, 2.955, 19.162], [5.959, 4.138, 17.296], [2.764, 7.864, 19.282], [9.498, 2.424, 18.121], [6.93, 0.244, 10.234], [4.838, 4.44, 15.67], [0.903, 6.384, 14.66], [9.751, 2.715, 15.349], [5.286, 2.208, 12.856], [2.938, 5.693, 14.503], [2.976, 5.84, 17.112], [2.324, 9.02, 10.572], [3.437, 9.115, 13.948], [5.174, 5.419, 13.099], [10.098, 4.766, 13.672], [1.257, 4.263, 11.752], [6.96, -0.138, 16.486], [4.634, 4.09, 20.239], [1.726, 5.396, 19.636], [5.174, 9.041, 17.888]]}, "run_times": ["melt and quench of 2 cells with the learned potential PET-MAD, 64 runs (160 atoms): 2,040 to 4,809 s each on 4 vCPUs (AMD EPYC, Intel Xeon).", "r²SCAN relaxation, 128 runs (160 atoms): 93 to 1,182 s each on 16 vCPUs (AMD EPYC, Intel Xeon).", "HSE06 single point, 4 runs (160 atoms): 399 to 710 s each on 16 vCPUs (AMD EPYC, Intel Xeon)."]}